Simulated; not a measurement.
{"material": "amorphous NdScO₃ on Si", "family": "amorphous insulators on silicon, germanium and other cubic channels", "design": {"channel": "Si", "host": "Nd", "guest": "Sc", "share": 0.5, "nitrogen": 0}, "what": "one periodic stack of amorphous NdScO₃ and Si(001), with two interfaces", "formula": "Nd22Sc22O82Si88", "method": "A stack is periodic, with two abrupt interfaces on Si(001), and has no native oxide, interlayer, hydrogen or fixed charge. The insulator has just enough extra anions to take the electrons of the faces' cut bonds. The insulator was melted and quenched between the faces by the learned potential PET-MAD, with every mass set to 25 u, under restraints that keep the channel whole, its back bonds free of anions, the anions apart and the film unpolarised. Then r²SCAN relaxed it for up to about eight steps at one k-point, with the channel's inner planes held, and lined up the two sides by the potentials at their atoms. The insulator's edges are medians over 6 cells of the glass alone, which PET-MAD quenched and r²SCAN relaxed. They are from PBE0 with 1/ε∞ of exact exchange, in one snapshot of PET-MAD's zero-point and 300 K vibrations. The channel's edges are HSE06's at r²SCAN's lattice, with the valence edge raised as spin–orbit coupling raises r²SCAN's. The code is our DFT code, but for the channel's lattice and spin–orbit shift and the glass's ε∞, which are VASP's.", "check_against_measurements": {"summary": "This method failed its check, against internal photoemission from one group on 12 channels and photoemission from seven groups on silicon. Between channels, a change in the insulator's conduction edge over the channel's valence edge was 0.68 eV off (root mean square), where 0.5 was allowed and predicting no change gives 0.70. A change of insulator was 0.69 eV off for electrons, against 0.64, and 0.87 for holes, against 0.92. Without silica, both were about twice as far off as predicting no change. Against internal photoemission, the conduction edges of insulators other than silica lay 0.5 eV too low on silicon, on average, and 0.5 eV too high on germanium. Barriers for holes were 0.7 eV too high on average, and Al₂O₃'s and HfO₂'s on silicon 0.9 to 2.3 eV too high. Nine of the alloy channels weren't compared, SiGe among them. The channel's gap, which the barrier for electrons subtracts, is unchecked, as are the density, the permittivity and the bonds.", "properties": {}}, "known_limit": "Where our DFT code holds a lanthanide's 4f shell in the core, it uses pslibrary's PAW files with an added f projector. That projector was set by agreement with VASP, so a repeat in VASP isn't wholly independent.", "caveats": ["The potential feels no long-range field, and it sets where the ions near the interface end up, and so the interface's dipole. Melting eight pairs again in r²SCAN moved their mean barriers by up to 0.7 eV, and the standard errors leave that out.", "A stack has a gap if r²SCAN gives it over 0.3 eV at its one k-point. The others are averaged in, and the mean is unsound if they are the majority.", "The learned potential treated Nd as La. DFT has Nd with its 4f shell in the core, so the edges leave out any 4f levels.", "By our own rule, a cell is partly crystallised if its cations' strongest Bragg peak is over half a perfect crystal's. Glassy ones have 0.15 to 0.4 of it, and some lie between.", "The hybrid's gaps of these glasses can miss those of real films by about 2 eV either way. Silica's is 9.9 eV against a measured 8.9 (Afanas'ev and Stesmans, 2000)."], "against_photoemission": "This very pair wasn't compared. In the check's LaScO₃ on Si, the insulator's conduction edge over the channel's valence edge is 0.18 eV below one group's measured value, and the barrier for holes is within 0.1 eV of what follows from that group's gap of the insulator. In the check's Sc₂O₃ on Si, the insulator's conduction edge over the channel's valence edge is 0.33 eV below one group's measured value, and the barrier for holes is 0.51 eV above what follows from that group's gap of the insulator. This design may miss by another amount.", "this_stack": {"electron_barrier_ev": 1.275, "hole_barrier_ev": 2.969, "r2scan_gap_at_one_k_point_ev": 1.259}, "mean_of_all_stacks": {"electron_barrier_ev": 1.686, "hole_barrier_ev": 2.557, "percent_with_a_gap": 100.0}, "partly_crystallised": false, "strongest_bragg_peak_of_the_cations": 0.306, "mean_atom_of_the_channel_faces": {"bonds_to_insulator_anions": 2.0, "bonds_to_insulator_cations": 0.0, "bonds_along_the_face": 0.0, "share_with_under_four_bonds": 0.0}, "largest_force_left_ev_angstrom": 0.158, "quench_ps": 13.8, "structure_from_learned_potential": {"lattice_angstrom": [[10.88, 0.0, 0.0], [0.0, 10.88, 0.0], [0.0, 0.0, 31.883]], "sites_fractional": [["Si", 0.0294, 0.0122, 0.428], ["Si", 0.2261, 0.2308, 0.4256], ["Si", 0.9795, 0.4748, 0.4276], ["Si", 0.273, 0.7673, 0.4185], ["Si", 0.4747, 0.9753, 0.4265], ["Si", 0.7696, 0.2683, 0.4295], ["Si", 0.5104, 0.5261, 0.4291], ["Si", 0.7325, 0.7284, 0.4312], ["Si", 0.1211, 0.3728, 0.3835], ["Si", 0.3742, 0.1245, 0.3848], ["Si", 0.1275, 0.8787, 0.3805], ["Si", 0.3805, 0.6226, 0.3802], ["Si", 0.6213, 0.3749, 0.3885], ["Si", 0.876, 0.1208, 0.388], ["Si", 0.6272, 0.873, 0.3869], ["Si", 0.8749, 0.6242, 0.3869], ["Si", 0.9958, 0.2463, 0.3417], ["Si", 0.2527, 0.0034, 0.3396], ["Si", 0.998, 0.7483, 0.3421], ["Si", 0.2481, 0.4977, 0.3411], ["Si", 0.5006, 0.2512, 0.3431], ["Si", 0.7505, 0.9995, 0.3435], ["Si", 0.5054, 0.7525, 0.3405], ["Si", 0.7479, 0.4994, 0.3432], ["Si", 0.125, 0.125, 0.2986], ["Si", 0.375, 0.375, 0.2986], ["Si", 0.125, 0.625, 0.2986], ["Si", 0.375, 0.875, 0.2986], ["Si", 0.625, 0.125, 0.2986], ["Si", 0.875, 0.375, 0.2986], ["Si", 0.625, 0.625, 0.2986], ["Si", 0.875, 0.875, 0.2986], ["Si", 0.0, 0.0, 0.2559], ["Si", 0.25, 0.25, 0.2559], ["Si", 0.0, 0.5, 0.2559], ["Si", 0.25, 0.75, 0.2559], ["Si", 0.5, 0.0, 0.2559], ["Si", 0.75, 0.25, 0.2559], ["Si", 0.5, 0.5, 0.2559], ["Si", 0.75, 0.75, 0.2559], ["Si", 0.125, 0.375, 0.2133], ["Si", 0.375, 0.125, 0.2133], ["Si", 0.125, 0.875, 0.2133], ["Si", 0.375, 0.625, 0.2133], ["Si", 0.625, 0.375, 0.2133], ["Si", 0.875, 0.125, 0.2133], ["Si", 0.625, 0.875, 0.2133], ["Si", 0.875, 0.625, 0.2133], ["Si", 0.0, 0.25, 0.1706], ["Si", 0.25, 0.0, 0.1706], ["Si", 0.0, 0.75, 0.1706], ["Si", 0.25, 0.5, 0.1706], ["Si", 0.5, 0.25, 0.1706], ["Si", 0.75, 0.0, 0.1706], ["Si", 0.5, 0.75, 0.1706], ["Si", 0.75, 0.5, 0.1706], ["Si", 0.125, 0.125, 0.128], ["Si", 0.375, 0.375, 0.128], ["Si", 0.125, 0.625, 0.128], ["Si", 0.375, 0.875, 0.128], ["Si", 0.625, 0.125, 0.128], ["Si", 0.875, 0.375, 0.128], ["Si", 0.625, 0.625, 0.128], ["Si", 0.875, 0.875, 0.128], ["Si", 0.0054, 0.9943, 0.0833], ["Si", 0.2503, 0.2555, 0.0841], ["Si", 0.002, 0.4963, 0.085], ["Si", 0.2542, 0.7488, 0.083], ["Si", 0.4973, 0.0017, 0.0854], ["Si", 0.7573, 0.2492, 0.0846], ["Si", 0.5032, 0.4943, 0.0849], ["Si", 0.7539, 0.7503, 0.085], ["Si", 0.1234, 0.3764, 0.0391], ["Si", 0.3865, 0.1396, 0.0422], ["Si", 0.1354, 0.8762, 0.037], ["Si", 0.3758, 0.6121, 0.0413], ["Si", 0.6411, 0.3818, 0.0415], ["Si", 0.8839, 0.124, 0.0413], ["Si", 0.6218, 0.8742, 0.0441], ["Si", 0.8855, 0.6264, 0.0427], ["Si", 0.0226, 0.2307, 0.995], ["Si", 0.2448, 0.0383, 0.9995], ["Si", 0.0291, 0.7206, 0.9973], ["Si", 0.2357, 0.5082, 0.9935], ["Si", 0.5409, 0.2418, 0.9986], ["Si", 0.7326, 0.0162, 0.0039], ["Si", 0.5246, 0.7204, 0.0034], ["Si", 0.7469, 0.5261, 0.9975], ["O", 0.7827, 0.9601, 0.9603], ["Sc", 0.8282, 0.4976, 0.8894], ["Sc", 0.7349, 0.5261, 0.6059], ["O", 0.034, 0.6435, 0.765], ["Nd", 0.7666, 0.7799, 0.9186], ["O", 0.9107, 0.0174, 0.7271], ["O", 0.8416, 0.3687, 0.7315], ["O", 0.2943, 0.7512, 0.7656], ["O", 0.6204, 0.6267, 0.4392], ["O", 0.767, 0.3383, 0.61], ["O", 0.8336, 0.3157, 0.8706], ["O", 0.0057, 0.9385, 0.8104], ["O", 0.6825, 0.5575, 0.6663], ["Nd", 0.3849, 0.5181, 0.625], ["Nd", 0.6535, 0.6258, 0.8108], ["Sc", 0.1186, 0.8084, 0.7833], ["Nd", 0.5851, 0.2253, 0.6131], ["O", 0.0884, 0.2317, 0.7293], ["Sc", 0.3487, 0.0204, 0.7764], ["Sc", 0.505, 0.2301, 0.8188], ["O", 0.9732, 0.4969, 0.5848], ["Sc", 0.3775, 0.5898, 0.7683], ["O", 0.7275, 0.2291, 0.4767], ["O", 0.9623, 0.0992, 0.8881], ["O", 0.2698, 0.2992, 0.4685], ["O", 0.1739, 0.5008, 0.6495], ["O", 0.3339, 0.2014, 0.7854], ["Nd", 0.4462, 0.5348, 0.9038], ["O", 0.0031, 0.9356, 0.4699], ["O", 0.7785, 0.7867, 0.7382], ["Nd", 0.2691, 0.197, 0.6894], ["Nd", 0.2768, 0.8548, 0.6914], ["Nd", 0.0752, 0.0439, 0.6033], ["O", 0.1735, 0.2029, 0.8632], ["O", 0.7699, 0.7513, 0.48], ["O", 0.217, 0.7042, 0.4603], ["O", 0.5231, 0.0264, 0.4706], ["O", 0.2669, 0.448, 0.7611], ["O", 0.0291, 0.5165, 0.4736], ["Nd", 0.5961, 0.6452, 0.5245], ["Sc", 0.8297, 0.3278, 0.7992], ["Nd", 0.7311, 0.9067, 0.5928], ["O", 0.7278, 0.1112, 0.5587], ["O", 0.1519, 0.6597, 0.5403], ["O", 0.3041, 0.7563, 0.6196], ["Sc", 0.8878, 0.8753, 0.6894], ["Sc", 0.0354, 0.091, 0.7656], ["Nd", 0.1607, 0.8593, 0.5117], ["O", 0.4922, 0.812, 0.6926], ["O", 0.1409, 0.1389, 0.9834], ["O", 0.9629, 0.7508, 0.953], ["O", 0.3852, 0.3522, 0.8548], ["O", 0.4642, 0.7555, 0.9589], ["O", 0.4271, 0.8632, 0.881], ["O", 0.5309, 0.8281, 0.5597], ["O", 0.5591, 0.5238, 0.5841], ["Sc", 0.083, 0.6849, 0.9032], ["Sc", 0.612, 0.1279, 0.5108], ["O", 0.6625, 0.1629, 0.6827], ["O", 0.2716, 0.4054, 0.5711], ["Nd", 0.8571, 0.309, 0.542], ["O", 0.4909, 0.2132, 0.5456], ["O", 0.0496, 0.7997, 0.6725], ["O", 0.0777, 0.2392, 0.6444], ["O", 0.1765, 0.9759, 0.7448], ["Sc", 0.3127, 0.7597, 0.8432], ["O", 0.1339, 0.7022, 0.8375], ["Nd", 0.7648, 0.1388, 0.9106], ["Sc", 0.6444, 0.7131, 0.7009], ["Sc", 0.554, 0.9611, 0.8528], ["Nd", 0.0912, 0.6863, 0.6133], ["O", 0.1321, 0.12, 0.4418], ["O", 0.5311, 0.1433, 0.8758], ["O", 0.4505, 0.5154, 0.4758], ["O", 0.8782, 0.3689, 0.4401], ["O", 0.4061, 0.0395, 0.7139], ["O", 0.6398, 0.129, 0.9862], ["Sc", 0.0148, 0.2843, 0.888], ["Sc", 0.0048, 0.5673, 0.8241], ["O", 0.6285, 0.8247, 0.8163], ["Sc", 0.1046, 0.3787, 0.6036], ["O", 0.6359, 0.3283, 0.7894], ["O", 0.9029, 0.6839, 0.8749], ["O", 0.2749, 0.9943, 0.5545], ["O", 0.4442, 0.3404, 0.6604], ["Nd", 0.0628, 0.4603, 0.73], ["O", 0.0156, 0.8554, 0.5667], ["O", 0.0271, 0.4848, 0.8857], ["O", 0.5047, 0.2988, 0.9534], ["O", 0.771, 0.6979, 0.5781], ["O", 0.2929, 0.4415, 0.9527], ["O", 0.8954, 0.0132, 0.6397], ["O", 0.7996, 0.4906, 0.9522], ["O", 0.0503, 0.3908, 0.8028], ["Nd", 0.285, 0.2074, 0.5344], ["O", 0.7142, 0.859, 0.663], ["O", 0.2489, 0.0248, 0.6447], ["O", 0.1486, 0.8683, 0.9045], ["O", 0.4279, 0.6135, 0.8278], ["O", 0.7281, 0.96, 0.8746], ["O", 0.2848, 0.6689, 0.9013], ["O", 0.7696, 0.4956, 0.5304], ["Nd", 0.8857, 0.1956, 0.6821], ["O", 0.6539, 0.5884, 0.8848], ["Sc", 0.098, 0.0004, 0.8643], ["Nd", 0.237, 0.5164, 0.4976], ["Nd", 0.629, 0.3852, 0.7151], ["Sc", 0.3235, 0.8404, 0.9299], ["O", 0.6425, 0.6349, 0.9867], ["Nd", 0.9191, 0.6491, 0.5254], ["Sc", 0.2333, 0.3301, 0.8139], ["O", 0.0699, 0.2352, 0.5579], ["O", 0.8782, 0.1545, 0.7948], ["O", 0.5282, 0.0104, 0.6233], ["O", 0.8287, 0.5099, 0.8196], ["O", 0.5264, 0.051, 0.7979], ["O", 0.1394, 0.6238, 0.9786], ["Nd", 0.3519, 0.2111, 0.9132], ["Nd", 0.7905, 0.9489, 0.7931], ["O", 0.5491, 0.5789, 0.7428], ["Sc", 0.5654, 0.9878, 0.6839], ["Sc", 0.3969, 0.9029, 0.5934], ["O", 0.3208, 0.0125, 0.9558], ["O", 0.3678, 0.8722, 0.4386], ["O", 0.9688, 0.2733, 0.9504], ["O", 0.2536, 0.9344, 0.8238]]}, "structure_after_r2scan": {"lattice_angstrom": [[10.88, 0.0, 0.0], [0.0, 10.88, 0.0], [0.0, 0.0, 31.883]], "sites_fractional": [["Si", 0.0227, 0.014, 0.4284], ["Si", 0.2205, 0.2309, 0.428], ["Si", 0.9751, 0.4716, 0.4275], ["Si", 0.2693, 0.7662, 0.4208], ["Si", 0.4722, 0.9732, 0.4261], ["Si", 0.7637, 0.2685, 0.4304], ["Si", 0.5023, 0.5249, 0.4299], ["Si", 0.7294, 0.7197, 0.4336], ["Si", 0.1198, 0.3718, 0.3842], ["Si", 0.3707, 0.1255, 0.3864], ["Si", 0.1232, 0.8771, 0.3825], ["Si", 0.3751, 0.6233, 0.381], ["Si", 0.6161, 0.3749, 0.3894], ["Si", 0.8712, 0.1218, 0.3885], ["Si", 0.6276, 0.8697, 0.3886], ["Si", 0.8711, 0.6218, 0.3875], ["Si", 0.9944, 0.2451, 0.3419], ["Si", 0.2501, 0.0017, 0.3407], ["Si", 0.9962, 0.7471, 0.3425], ["Si", 0.2467, 0.4964, 0.3412], ["Si", 0.4982, 0.2496, 0.3433], ["Si", 0.7489, 0.9973, 0.3437], ["Si", 0.5045, 0.7511, 0.3412], ["Si", 0.7452, 0.4976, 0.3433], ["Si", 0.125, 0.125, 0.2986], ["Si", 0.375, 0.375, 0.2986], ["Si", 0.125, 0.625, 0.2986], ["Si", 0.375, 0.875, 0.2986], ["Si", 0.625, 0.125, 0.2986], ["Si", 0.875, 0.375, 0.2986], ["Si", 0.625, 0.625, 0.2986], ["Si", 0.875, 0.875, 0.2986], ["Si", 0.0, 0.0, 0.2559], ["Si", 0.25, 0.25, 0.2559], ["Si", 0.0, 0.5, 0.2559], ["Si", 0.25, 0.75, 0.2559], ["Si", 0.5, 0.0, 0.2559], ["Si", 0.75, 0.25, 0.2559], ["Si", 0.5, 0.5, 0.2559], ["Si", 0.75, 0.75, 0.2559], ["Si", 0.125, 0.375, 0.2133], ["Si", 0.375, 0.125, 0.2133], ["Si", 0.125, 0.875, 0.2133], ["Si", 0.375, 0.625, 0.2133], ["Si", 0.625, 0.375, 0.2133], ["Si", 0.875, 0.125, 0.2133], ["Si", 0.625, 0.875, 0.2133], ["Si", 0.875, 0.625, 0.2133], ["Si", 0.0, 0.25, 0.1706], ["Si", 0.25, 0.0, 0.1706], ["Si", 0.0, 0.75, 0.1706], ["Si", 0.25, 0.5, 0.1706], ["Si", 0.5, 0.25, 0.1706], ["Si", 0.75, 0.0, 0.1706], ["Si", 0.5, 0.75, 0.1706], ["Si", 0.75, 0.5, 0.1706], ["Si", 0.125, 0.125, 0.128], ["Si", 0.375, 0.375, 0.128], ["Si", 0.125, 0.625, 0.128], ["Si", 0.375, 0.875, 0.128], ["Si", 0.625, 0.125, 0.128], ["Si", 0.875, 0.375, 0.128], ["Si", 0.625, 0.625, 0.128], ["Si", 0.875, 0.875, 0.128], ["Si", 0.0008, 0.998, 0.0833], ["Si", 0.2489, 0.2562, 0.0836], ["Si", 0.0015, 0.4969, 0.0849], ["Si", 0.2518, 0.7512, 0.0835], ["Si", 0.4962, 0.0026, 0.086], ["Si", 0.7511, 0.2531, 0.0833], ["Si", 0.5009, 0.4963, 0.0839], ["Si", 0.7531, 0.7513, 0.0854], ["Si", 0.1218, 0.3784, 0.0381], ["Si", 0.3819, 0.1344, 0.0421], ["Si", 0.129, 0.8763, 0.0377], ["Si", 0.3754, 0.6204, 0.0412], ["Si", 0.6292, 0.3797, 0.0375], ["Si", 0.8775, 0.1271, 0.0406], ["Si", 0.6224, 0.8777, 0.0452], ["Si", 0.881, 0.6255, 0.043], ["Si", 0.0163, 0.2321, 0.9945], ["Si", 0.2361, 0.0363, 0.0003], ["Si", 0.0232, 0.7224, 0.9975], ["Si", 0.2359, 0.517, 0.9951], ["Si", 0.5257, 0.2319, 0.995], ["Si", 0.7287, 0.0169, 0.0027], ["Si", 0.5238, 0.7319, 0.003], ["Si", 0.7405, 0.5302, 0.9972], ["O", 0.7761, 0.9551, 0.9594], ["Sc", 0.813, 0.4847, 0.8883], ["Sc", 0.7269, 0.5089, 0.6055], ["O", 0.0191, 0.6227, 0.7616], ["Nd", 0.7592, 0.7678, 0.9215], ["O", 0.8904, 0.0242, 0.7196], ["O", 0.8338, 0.3493, 0.7283], ["O", 0.2687, 0.7344, 0.7504], ["O", 0.6123, 0.6238, 0.4424], ["O", 0.7515, 0.3134, 0.6134], ["O", 0.824, 0.3011, 0.8701], ["O", 0.99, 0.9215, 0.8034], ["O", 0.6744, 0.5419, 0.6665], ["Nd", 0.3655, 0.4976, 0.6229], ["Nd", 0.6277, 0.6019, 0.8123], ["Sc", 0.1066, 0.7864, 0.7782], ["Nd", 0.5591, 0.212, 0.6128], ["O", 0.114, 0.2269, 0.747], ["Sc", 0.3441, 0.0019, 0.7719], ["Sc", 0.5024, 0.2144, 0.8133], ["O", 0.949, 0.4981, 0.5946], ["Sc", 0.3589, 0.583, 0.7644], ["O", 0.7184, 0.2295, 0.4778], ["O", 0.9542, 0.0851, 0.8856], ["O", 0.2527, 0.2967, 0.4734], ["O", 0.1592, 0.501, 0.6524], ["O", 0.3441, 0.1854, 0.7771], ["Nd", 0.4183, 0.4995, 0.8959], ["O", 0.9891, 0.9436, 0.4712], ["O", 0.7657, 0.794, 0.7321], ["Nd", 0.2603, 0.1813, 0.6937], ["Nd", 0.2684, 0.8522, 0.6867], ["Nd", 0.0579, 0.0103, 0.6068], ["O", 0.1636, 0.1755, 0.8567], ["O", 0.7717, 0.7312, 0.4827], ["O", 0.2188, 0.7033, 0.4639], ["O", 0.5189, 0.0232, 0.4708], ["O", 0.2526, 0.4377, 0.7602], ["O", 0.0252, 0.5148, 0.4735], ["Nd", 0.5898, 0.6264, 0.5259], ["Sc", 0.8231, 0.3144, 0.7971], ["Nd", 0.7067, 0.8936, 0.5875], ["O", 0.6957, 0.1082, 0.5567], ["O", 0.128, 0.644, 0.542], ["O", 0.2892, 0.7497, 0.6174], ["Sc", 0.8678, 0.8798, 0.6825], ["Sc", 0.0173, 0.0744, 0.7614], ["Nd", 0.1297, 0.8458, 0.5119], ["O", 0.4809, 0.7978, 0.6897], ["O", 0.1312, 0.1357, 0.9861], ["O", 0.9575, 0.7498, 0.9526], ["O", 0.376, 0.3246, 0.8498], ["O", 0.471, 0.7835, 0.9593], ["O", 0.4005, 0.8871, 0.8804], ["O", 0.514, 0.8093, 0.5564], ["O", 0.5441, 0.5036, 0.5845], ["Sc", 0.0666, 0.6718, 0.9018], ["Sc", 0.582, 0.1416, 0.5095], ["O", 0.6358, 0.1541, 0.6807], ["O", 0.2414, 0.3953, 0.5725], ["Nd", 0.8359, 0.274, 0.5458], ["O", 0.4525, 0.2015, 0.5482], ["O", 0.0377, 0.8285, 0.6612], ["O", 0.0586, 0.2556, 0.6588], ["O", 0.1658, 0.974, 0.7383], ["Sc", 0.2911, 0.7546, 0.8465], ["O", 0.121, 0.686, 0.8344], ["Nd", 0.7578, 0.1174, 0.9064], ["Sc", 0.6326, 0.7014, 0.6984], ["Sc", 0.551, 0.9391, 0.8502], ["Nd", 0.0837, 0.6766, 0.6137], ["O", 0.1258, 0.12, 0.4433], ["O", 0.5425, 0.1272, 0.8705], ["O", 0.4399, 0.5107, 0.4766], ["O", 0.8741, 0.3666, 0.4412], ["O", 0.3976, 0.0193, 0.7104], ["O", 0.6359, 0.1282, 0.9832], ["Sc", 0.0062, 0.2714, 0.8852], ["Sc", 0.9894, 0.552, 0.8213], ["O", 0.6239, 0.8024, 0.8145], ["Sc", 0.0804, 0.3732, 0.6106], ["O", 0.6268, 0.3223, 0.7857], ["O", 0.8888, 0.6702, 0.8766], ["O", 0.2428, 0.9799, 0.5523], ["O", 0.4225, 0.3265, 0.6601], ["Nd", 0.0527, 0.4345, 0.7278], ["O", 0.9918, 0.8377, 0.5671], ["O", 0.017, 0.4728, 0.8837], ["O", 0.4724, 0.2695, 0.9492], ["O", 0.7469, 0.6828, 0.576], ["O", 0.2979, 0.4567, 0.9546], ["O", 0.8617, 0.0136, 0.6327], ["O", 0.7951, 0.5013, 0.9514], ["O", 0.0265, 0.3756, 0.8027], ["Nd", 0.2479, 0.1977, 0.5375], ["O", 0.6975, 0.8437, 0.6565], ["O", 0.238, 0.0293, 0.6423], ["O", 0.1429, 0.8538, 0.8974], ["O", 0.4035, 0.611, 0.8249], ["O", 0.7217, 0.9345, 0.8744], ["O", 0.2817, 0.6628, 0.9021], ["O", 0.7608, 0.4671, 0.5355], ["Nd", 0.85, 0.1925, 0.6736], ["O", 0.6271, 0.5594, 0.8839], ["Sc", 0.0834, 0.9874, 0.8586], ["Nd", 0.2278, 0.5129, 0.4979], ["Nd", 0.6192, 0.3788, 0.7138], ["Sc", 0.3138, 0.8319, 0.9311], ["O", 0.6426, 0.6462, 0.9863], ["Nd", 0.9064, 0.621, 0.5289], ["Sc", 0.2131, 0.2978, 0.8029], ["O", 0.0406, 0.2156, 0.5683], ["O", 0.8603, 0.1374, 0.7936], ["O", 0.5141, 0.9957, 0.6191], ["O", 0.811, 0.4993, 0.8191], ["O", 0.5234, 0.0283, 0.7948], ["O", 0.1353, 0.628, 0.9796], ["Nd", 0.3567, 0.16, 0.9025], ["Nd", 0.7766, 0.9329, 0.7884], ["O", 0.5373, 0.5666, 0.7423], ["Sc", 0.5551, 0.972, 0.6796], ["Sc", 0.3814, 0.8915, 0.588], ["O", 0.3027, 0.0068, 0.9552], ["O", 0.3658, 0.8713, 0.4384], ["O", 0.9651, 0.2662, 0.9484], ["O", 0.2386, 0.9111, 0.8155]]}, "definitions": "The barrier for holes is the channel's valence edge less the insulator's, and that for electrons is the insulator's conduction edge less the channel's. By our own rule, the glass's valence edge passes over one filled level for every 20 anions, which in oxides usually puts it 0.2 to 0.7 eV under the highest, and with nitrogen can put it further. Its conduction edge passes over up to as many empty levels that are spread over fewer than ten atoms.", "run_times": ["r²SCAN and HSE06 on the channel's crystal in our DFT code (8 atoms): 26 s on 16 vCPUs (Intel Xeon).", "melt, quench and vibrations of the glass with PET-MAD, 6 runs (100 atoms): 2,525 to 7,124 s each on 4 vCPUs (AMD EPYC).", "r²SCAN relaxation of the glass in our DFT code, 6 runs (100 atoms): 123 to 867 s each on 16 vCPUs (AMD EPYC, Intel Xeon).", "levels of the glass in our DFT code, once with HSE06 and twice with dielectric-dependent PBE0, 6 runs (100 atoms): 252 to 1,923 s each on 16 vCPUs (AMD EPYC).", "melt and quench of the insulator on the channel with PET-MAD, 10 runs (214 atoms): 1,047 to 3,923 s each on 16 vCPUs (AMD EPYC).", "r²SCAN relaxation of the stack in our DFT code, 10 runs (214 atoms): 173 to 305 s each on 16 vCPUs (AMD EPYC, Intel Xeon)."]}